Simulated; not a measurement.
{"step": "SiCl3* → SiCl2* + Cl*", "face": "Mo₃Si(110)", "about": "Part of a network of reactions for the thermal atomic layer deposition of Mo3Si on itself. The slab was cut from the crystal at rev-vdW-DF2's lattice (a = 4.891 Å), and is 6.7 Å thick, with its lowest 44% of atoms held and Si outermost. In rev-vdW-DF2 it had the lowest surface energy of 15 endings of 5 low-index faces that aren't polar, each in its smallest cell, at chemical potentials midway between those of the film's equilibria with its two neighbouring solids. In rev-vdW-DF2's tests of this slab with Cl, CO and an adatom, a finer k-mesh than the energies' moved an energy of adsorption by up to 0.008 eV (0.5%), a wider cell (where the site was the same) by 0.005 eV (0.3%), and more held layers by 0.05 eV (3.1%), where the percentages are of those energies' mean size.", "method": "Plane-wave PAW DFT in our DFT code. rev-vdW-DF2 made the structures and vibrations, from starts that learned potentials proposed, and r²SCAN+rVV10, optB88-vdW and RPBE are single points on those structures. optB88-vdW is close kin to rev-vdW-DF2, so their agreement shows little, and RPBE has no dispersion, so it binds large fragments too weakly. A star marks what is adsorbed. Each fragment is alone in its cell on a clean face, where a film that grows is crowded and rough. Energies are electronic, with no zero-point energy unless they say so. The slab is Mo48Si24, with its lowest 32 atoms held, in a cell of 1.35 nm² by 22.5 Å, with a dipole correction. Its k-mesh is 2×2 shifted for structures and 3×3 shifted for energies, which are extrapolated from a Gaussian smearing of 0.2 eV. Each energy had a search for lower electronic states. rev-vdW-DF2's also tested for a magnet, and the other methods have spin only where it found one. Wavenumbers are with the slab held still, so by the reduced mass the stretch of a bond to one of its atoms is too low, by up to about half where that atom is much the lighter. Reactants and products are each at their lowest found, and apart, from runs that aren't among those timed here. Atoms count as bonded within 1.22 times the sum of their covalent radii plus 0.1 Å, and hollows of different stacking aren't told apart.", "search": "The learned potential PET-MAD began 18 scans and 40 guesses with the bonds half made, and refined the lowest, which it also tried at 24 other places. Another learned potential climbed from 32 copies of the lowest tops. DFT tried 3 of the lowest paths, and a lower one may exist. Moves between sites and conformers are taken to be faster than the step. One calculator jumped between all these structures, which is the likely cause of any warning on its trajectory's energy.", "known_errors": ["Against 15 barriers of small molecules on Ru, Rh, Ir and NiAl, derived from measurements (three are those of functionals that match molecular beams, one of them RPBE), the mean absolute error was 0.41 eV (46% of the mean size) in rev-vdW-DF2, 0.50 (55%) in r²SCAN+rVV10, 0.35 (39%) in optB88-vdW and 0.16 (18%) in RPBE. On average rev-vdW-DF2 put the 7 from the gas 0.56 eV (77%) too low, the 5 splittings on the surface 0.29 eV (31%) too low and the 3 recombinations 0.28 eV (22%) too high. In rev-vdW-DF2, 29 differences between them of over 0.2 eV (0.87 on average) were 58% off, and 86% had the right sign. So rev-vdW-DF2 missed our pass mark (0.2 eV and 25%, with differences under 50% off and 85% right in sign). RPBE met it. Trends between faces are barely tested. No measured case had a halogen, a precursor or a large ligand, or was on Mo or a silicide.", "A random 162 steps were searched again on PET-MAD alone, about three times as hard and from another seed. In rev-vdW-DF2 its top was over 0.1 eV lower (about 14% of a typical barrier) in 24, and that much higher in 11. Only 10 of the lower ones were converged saddles that lead to the products, and those were at most 0.5 eV lower.", "As a test of the program alone, VASP made r²SCAN+rVV10 single points on the same structures for 1099 steps of smaller fragments without spin. Its barriers differed from our DFT code's by a mean 0.004 eV (0.6% of their mean size), and by at most 0.03."], "outcome": "The top is a saddle that was converged on DFT's forces, with a negative curvature along its mode. DFT relaxations from its two sides gave the structures before and after it. Those could stop at 0.05 eV/Å, so either may be a shelf and no true minimum.", "top_above_the_reactants_eV": {"rev-vdW-DF2": 0.33, "r²SCAN+rVV10": 0.42, "optB88-vdW": 0.35, "RPBE": 0.45, "range": "0.12 eV, 31% of their mean size (0.09 eV without RPBE)"}, "reaction_energy_eV": {"rev-vdW-DF2": 0.09, "r²SCAN+rVV10": 0.09, "optB88-vdW": 0.14, "RPBE": 0.15, "range": "0.06 eV, 51% of their mean size (0.05 eV without RPBE)", "signs": "agree"}, "rates": {"about": "By transition-state theory, at kT/h over the highest in free energy of the top and the two sides, with no tunnelling, diffusion or count of equivalent paths. Where two fragments meet, a constant is per site, and is to be multiplied by both coverages. The adsorbate's atoms vibrate harmonically on a rigid slab, with imaginary modes and those under 50 cm⁻¹ raised to that, which understates the entropy of what is loosely bound.", "°C": [200, 300, 400], "forward": {"rev-vdW-DF2_zero_point_change_to_the_top_eV": -0.02, "rev-vdW-DF2_prefactor_over_the_top_at_300_°C_per_s": "7.6e+12", "log10_rate_constant_per_s": {"rev-vdW-DF2": [9.5, 10.1, 10.6], "r²SCAN+rVV10": [8.7, 9.4, 10.0], "optB88-vdW": [9.3, 10.0, 10.4], "RPBE": [8.3, 9.1, 9.7], "range": [1.2, 1.0, 0.9], "range_without_RPBE": [0.8, 0.7, 0.6]}}, "backward": {"rev-vdW-DF2_zero_point_change_to_the_top_eV": -0.01, "rev-vdW-DF2_prefactor_over_the_top_at_300_°C_per_s": "6.7e+12", "log10_rate_constant_per_s": {"rev-vdW-DF2": [10.3, 10.7, 11.1], "r²SCAN+rVV10": [9.4, 10.0, 10.5], "optB88-vdW": [10.6, 11.0, 11.3], "RPBE": [9.8, 10.4, 10.8], "range": [1.2, 1.0, 0.8], "range_without_RPBE": [1.2, 1.0, 0.8]}}}, "in_rev-vdW-DF2": {"apart": {"SiCl3*": "Si to 1 Mo; Cl to 1 Mo", "Cl*": "Cl to 1 Mo and 1 Si", "SiCl2*": "Cl to 1 Mo; Si to 2 Mo and 1 Si"}, "along_the_path": {"before": {"eV_against_the_top_on_the_structures_mesh": -0.23, "parting_Si2–Cl3_Å": 2.24, "bonded": "Si to 1 Mo and 1 Si; Cl to 1 Mo (×2)"}, "top": {"eV_against_the_top_on_the_structures_mesh": 0.0, "parting_Si2–Cl3_Å": 3.01, "bonded": "Si to 1 Mo and 2 Si; Cl to 1 Mo (×2)"}, "after": {"eV_against_the_top_on_the_structures_mesh": -0.12, "parting_Si2–Cl3_Å": 4.01, "bonded": "Si to 1 Mo and 1 Si; Cl to 1 Mo (×2)"}}, "at_the_top": {"bonds_to_the_slab_Å": {"Si2–Mo(s)": [2.39], "Si2–Si(s)": [2.9, 2.92], "Cl3–Mo(s)": [2.52], "Cl4–Mo(s)": [2.77]}, "own_bonds_Å": {"Cl1–Si2": 2.06, "Si2–Cl4": 2.18}, "bader_charge_e": -0.66, "bader_charges_e": {"Cl1": -0.71, "Si2": 1.32, "Cl3": -0.58, "Cl4": -0.69}, "work_function_eV": {"clean": 4.7, "with_it": 5.06}, "d_band_centre_of_the_bonded_atoms_when_clean_eV": -0.28, "largest_move_of_a_slab_atom_Å": 0.17, "wavenumbers_cm-1": "91i 41 53 67 91 124 134 158 224 233 399 544", "structure_Å": "Cl1 0.00 0.00 3.64; Si2 0.26 0.87 1.79; Cl3 3.26 0.76 2.03; Cl4 -0.21 2.95 2.25; Mo(s) 0.34 0.17 -0.49; Si(s) -2.06 1.01 0.01; Si(s) 1.88 2.34 -0.11; Mo(s) 3.50 0.42 -0.45; Mo(s) -0.50 3.20 -0.50"}}, "run_times": ["a search for a fragment's poses with the learned potential PET-MAD (76 atoms): 343 s on 16 vCPUs (AMD EPYC).", "a search for a step's saddles with the learned potential PET-MAD (76 atoms): 461 s on 16 vCPUs (AMD EPYC).", "rev-vdW-DF2 search for a saddle and its ends in our DFT code, with the learned potential PET-MAD choosing the steps (76 atoms): 608 s on 16 vCPUs (AMD EPYC).", "rev-vdW-DF2 relaxation of a slab in our DFT code (72 atoms): 31 s on 16 vCPUs (AMD EPYC).", "rev-vdW-DF2 single point on a slab in our DFT code, with a search for lower electronic states, 3 runs (72 to 76 atoms): 19 to 296 s each on 16 vCPUs (AMD EPYC).", "r²SCAN+rVV10 single point on a slab in our DFT code, with a search for lower electronic states, 2 runs (72 to 76 atoms): 95 to 139 s each on 16 vCPUs (AMD EPYC).", "optB88-vdW single point on a slab in our DFT code, with a search for lower electronic states, 2 runs (72 to 76 atoms): 30 to 56 s each on 16 vCPUs (AMD EPYC).", "RPBE single point on a slab in our DFT code, with a search for lower electronic states, 2 runs (72 to 76 atoms): 39 to 40 s each on 16 vCPUs (AMD EPYC).", "searches for saddles and their ends with a learned potential, and not DFT (76 atoms): 21 s on one shared H100.", "rev-vdW-DF2 force constants of an adsorbate by finite differences in our DFT code (76 atoms): 354 s on 16 vCPUs (AMD EPYC)."]}